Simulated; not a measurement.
{"formula": "GeO2", "crystal": "rutile GeO2", "space_group": "P4_2/mnm", "property": "how much a point defect lowers the lattice thermal conductivity", "of": {"defect": "a vacancy on O's site", "site": "4f (0.3057, 0.3057, 0)", "charge": 2, "unpaired_electrons": 0, "masses_amu": {"O": 16.0}, "1e20_per_cm3_as_percent_of_the_atoms": 0.094}, "series": ["Defects on O's site in rutile GeO2, at a charge of +2, as scatterers of heat", "A vacancy on O's site in rutile GeO2, at each charge, as a scatterer of heat", "A vacancy on O's site in different crystals, at a charge of +2, as a scatterer of heat"], "method": {"programs": "VASP 6.6.1 for the forces, phono3py 4.13 for three-phonon scattering and the Boltzmann equation, FourPhonon 1.3 for four-phonon scattering, and our own scripts for the sum over the three lowest branches, isotope scattering (by Tamura's formula), relaxations, force constants and T-matrix", "steps": ["The defect was relaxed in r²SCAN from only 3 starting structures, which ended within 0.01 eV of each other, and the lowest was kept, so a lower structure may have been missed. Its charge and spin were chosen to give a closed shell, and we haven't checked that this charge is the stable one at any Fermi level.", "It was relaxed in r²SCAN in supercells of 72 and 192 sites, and from r²SCAN's structure in HSE06 and in PBEsol in 72, each at that method's own lattice constants, in a uniform background charge. Its distances and stretching constants are given for the large supercell in r²SCAN, and for the small one in the other two.", "In each of those, force constants were calculated for the first neighbours of the vacant site, and for any far-moved or spin-bearing atoms and their neighbours, by moves of ±0.02 Å, with symmetry used for equivalent atoms. In r²SCAN's small supercell that was done for the nearest 16 atoms, out to about the second neighbours, and every method takes the outer ones' part from there. HSE06 and PBEsol take the change from the small supercell to the large one from r²SCAN. Further out, to about 8 Å, the change in the force constants comes from the defect's strain and the pure crystal's third-order constants.", "Each phonon's rate of scattering is the T-matrix's, which holds to all orders for one defect in an endless crystal (after Mingo and others, 2010). It's averaged over the defect's orientations, multiplied by the concentration, and added to the phonon's other rates. A rate that is given for a frequency is a weighted mean over the phonons within about 12% of it, each scaled to it as the fourth power (or within about 20% and as the square, for the pure crystal's). So near a sharp resonance it can be far from the rate at that very frequency. Mass and bonds interfere, so their separate parts don't add up to the whole. A resonance here is a frequency at which one scattering channel's phase shift rises through an odd multiple of π/2, where that channel scatters as strongly as it can. It may be sharp or very broad, and is counted only if the shift goes on by at least 0.1π before it falls back. The shifts are found with the crystal's spectrum smoothed over about 0.2% of its highest frequency, so a resonance that needs a sharper feature of that spectrum, such as a flat band's edge, isn't counted. In 200 tests on coarser grids of frequencies and wavevectors, 96% gave the same result within 3%. In the others the lowest resonance moved by up to 60%, or was found on only one grid.", "The pure crystal was relaxed in each method, at 0 K and with no thermal expansion. HSE06's was relaxed in r²SCAN with the hybrid's change in the forces and stress added, as found in a supercell of 72 atoms.", "Its harmonic force constants come from moving each atom by ±0.02 Å, in r²SCAN in a supercell of 192 atoms. HSE06's and PBEsol's are those, plus the method's own difference from r²SCAN in 72 atoms. Each supercell has one k-point, away from Γ, and a cutoff of 420 eV. The host's Ge has its d shell in the PAW core. The dipoles' long-range part has VASP's Born charges in PBEsol, and the electronic permittivity in r²SCAN from our DFT code. It's multiplied by 1.07 in HSE06 and 0.89 in PBEsol, as fitted to their distant force constants.", "Its third- and fourth-order constants were fitted to the forces in small, randomly shaken supercells, in r²SCAN and in PBEsol. HSE06 has no fit of its own. It takes r²SCAN's, with the third order multiplied by 0.98, the ratio of the two methods' cubic forces in one shaken supercell.", "The conductivity is the lattice's alone, with three-phonon, four-phonon and natural isotope scattering, and is a mean over directions unless one is named. Relaxation times were summed over a mesh of 5,625 wavevectors, except in the three lowest branches, which our own script summed over 6,000 distinct ones that crowd towards Γ. There the three- and four-phonon rates are interpolated, with the three-phonon ones near Γ calculated on meshes two and four times as fine. For longer waves than were calculated, both are taken to fall as the square of the frequency. What the full solution of the Boltzmann equation adds to the relaxation times' result was taken from a mesh of 1,053 wavevectors, and the tunnelling between branches was added."], "known_error": "This method missed our pass mark against measurements at 300 K. For 11 impurities that give few free carriers, r²SCAN's added thermal resistivity is typically off by a factor of 1.6, either way, where the mark was 1.5. The worst three are off by 2.5 to 3, and the conductivity itself typically by 22%. Of 21 pairs of their samples that differ clearly, 15 are in the right order. A twelfth impurity gave no result. No oxide is in that check. It's much worse for dopants that give free carriers. For five in Si, 3C-SiC and GaN, the measured added resistivity is typically four times r²SCAN's, and can be far more, probably because the carriers' own scattering is left out. So these values aren't those of a crystal with that many free carriers. The change in the force constants is cut off beyond the nearest atoms, in every method alike. Against r²SCAN's own forces for a frozen sound wave, on ten dopants, that put the bonds' part of the scattering off by about 10% in the middle of the acoustic band, and by a typical factor of 1.5 (2.7 at worst) at the lowest frequencies tested, either way. Against published calculations of 12 defects, r²SCAN's added resistivity is within 40% for nine. For three shallow dopants it's about two to four times smaller than theirs, which we haven't explained."}, "results": {"r²SCAN": {"mean_conductivity_at_300_K_without_free_carriers_W_per_m_K": {"pure": 53.2, "1e17 per cm³": 53.2, "1e18 per cm³": 53.0, "1e19 per cm³": 51.5, "1e20 per cm³": 41.8, "1e21 per cm³": 20.8}, "defects_per_cm3_that_lower_it_by": {"a tenth": 3.7e+19, "half": 5.2e+20}, "with_1e20_defects_per_cm3": {"fall_at_300_K_percent": 21, "added_thermal_resistivity_at_300_K_m_K_per_kW": 5.1, "other_conductivities_W_per_m_K": {"across c, at 300 K": {"pure": 44.8, "with_defects": 35.0}, "along c, at 300 K": {"pure": 69.9, "with_defects": 55.5}, "at 200 K": {"pure": 94.8, "with_defects": 64.8}, "at 400 K": {"pure": 36.8, "with_defects": 31.0}, "at 600 K": {"pure": 22.9, "with_defects": 20.5}, "with boundaries that limit free paths to 20 nm, at 300 K": {"pure": 15.3, "with_defects": 13.2}, "with boundaries that limit free paths to 100 nm, at 300 K": {"pure": 28.5, "with_defects": 22.4}, "with boundaries that limit free paths to 1000 nm, at 300 K": {"pure": 43.2, "with_defects": 33.0}}, "below_which_half_of_the_heat_is_carried_by_relaxation_times_at_300_K": {"frequency_THz": {"pure": 4.1}, "free_path_nm": {"pure": 68}}, "mean_scattering_rates_of_phonons_at_300_K_per_ns": {"1.5 THz": {"by_the_defects": 0.54, "in_the_pure_crystal": 12}, "2 THz": {"by_the_defects": 1.9, "in_the_pure_crystal": 22}, "3 THz": {"by_the_defects": 12, "in_the_pure_crystal": 47}, "4 THz": {"by_the_defects": 55, "in_the_pure_crystal": 77}, "6 THz": {"by_the_defects": 51, "in_the_pure_crystal": 200}, "8 THz": {"by_the_defects": 93, "in_the_pure_crystal": 260}}}, "lowest_resonance": {"frequency_THz": 4.5}, "the_neighbours_of_the_empty_site": [{"to": "2 Ge", "distance_Å": 2.11}, {"to": "1 Ge", "distance_Å": 2.15}, {"to": "1 O", "distance_Å": 2.26}], "O's_neighbours_in_the_pure_crystal": [{"to": "2 Ge", "distance_Å": 1.89, "stretching_constant_eV_per_Å2": 8.7}, {"to": "1 Ge", "distance_Å": 1.91, "stretching_constant_eV_per_Å2": 6.1}]}, "HSE06": {"mean_conductivity_at_300_K_without_free_carriers_W_per_m_K": {"pure": 51.7, "1e17 per cm³": 51.6, "1e18 per cm³": 51.5, "1e19 per cm³": 50.0, "1e20 per cm³": 40.6, "1e21 per cm³": 20.2}, "defects_per_cm3_that_lower_it_by": {"a tenth": 3.6e+19, "half": 5.3e+20}, "with_1e20_defects_per_cm3": {"fall_at_300_K_percent": 21, "added_thermal_resistivity_at_300_K_m_K_per_kW": 5.3, "other_conductivities_W_per_m_K": {"across c, at 300 K": {"pure": 43.1, "with_defects": 33.7}, "along c, at 300 K": {"pure": 68.7, "with_defects": 54.5}, "at 200 K": {"pure": 91.6, "with_defects": 62.6}, "at 400 K": {"pure": 35.8, "with_defects": 30.1}, "at 600 K": {"pure": 22.4, "with_defects": 20.1}, "with boundaries that limit free paths to 20 nm, at 300 K": {"pure": 15.3, "with_defects": 13.1}, "with boundaries that limit free paths to 100 nm, at 300 K": {"pure": 27.9, "with_defects": 22.0}, "with boundaries that limit free paths to 1000 nm, at 300 K": {"pure": 42.1, "with_defects": 32.2}}, "below_which_half_of_the_heat_is_carried_by_relaxation_times_at_300_K": {"frequency_THz": {"pure": 4.1}, "free_path_nm": {"pure": 66}}, "mean_scattering_rates_of_phonons_at_300_K_per_ns": {"1.5 THz": {"by_the_defects": 0.56, "in_the_pure_crystal": 13}, "2 THz": {"by_the_defects": 2.0, "in_the_pure_crystal": 22}, "3 THz": {"by_the_defects": 13, "in_the_pure_crystal": 49}, "4 THz": {"by_the_defects": 77, "in_the_pure_crystal": 82}, "6 THz": {"by_the_defects": 49, "in_the_pure_crystal": 220}, "8 THz": {"by_the_defects": 95, "in_the_pure_crystal": 270}}}, "lowest_resonance": {"frequency_THz": 4.2}, "the_neighbours_of_the_empty_site": [{"to": "2 Ge", "distance_Å": 2.11}, {"to": "1 Ge", "distance_Å": 2.15}, {"to": "1 O", "distance_Å": 2.25}], "O's_neighbours_in_the_pure_crystal": [{"to": "2 Ge", "distance_Å": 1.88, "stretching_constant_eV_per_Å2": 8.5}, {"to": "1 Ge", "distance_Å": 1.91, "stretching_constant_eV_per_Å2": 5.4}]}, "PBEsol": {"no_result": "Set in the endless crystal, the defect's force constants in PBEsol leave one distortion unstable, though the supercell showed no clear instability. So it lies too near an instability for harmonic scattering rates."}}, "agreement": "At 300 K, 1e20 of these defects per cm³ lower the mean conductivity by 21% in r²SCAN and 21% in HSE06. So the methods agree closely on the added resistivity, whose largest value is 1.03 times the smallest. The lowest resonance is at 4.5 THz in r²SCAN and 4.2 THz in HSE06.", "structure": {"host": {"cell_in_Å": {"r²SCAN": {"a": 4.421, "c": 2.888}, "HSE06": {"a": 4.417, "c": 2.879}, "PBEsol": {"a": 4.449, "c": 2.909}}, "sites_in_r²SCAN": [["Ge", "2a", 0.0, 0.0, 0.0], ["O", "4f", 0.3057, 0.3057, 0.0]], "starting_structure": "a measured one from the Crystallography Open Database"}, "nearby_atoms_in_r²SCAN_in_Å_from_the_empty_site_with_x_along_a_and_y_in_the_plane_of_a_and_b": [["Ge", 0.97, 0.97, 1.6], ["Ge", 0.97, 0.97, -1.6], ["Ge", -1.52, -1.52, 0.0], ["O", 1.6, 1.6, 0.0], ["O", -0.45, -2.13, 1.4], ["O", -2.13, -0.45, 1.4], ["O", -0.45, -2.13, -1.4], ["O", -2.13, -0.45, -1.4], ["O", -0.49, 2.14, 1.43], ["O", 2.14, -0.49, 1.43], ["O", -0.49, 2.14, -1.43], ["O", 2.14, -0.49, -1.43], ["O", 0.03, 0.03, 2.91], ["O", 0.03, 0.03, -2.91], ["O", 1.73, -2.7, 0.0], ["O", -2.7, 1.73, 0.0]]}, "notes": {"on all the methods": ["These values are for this defect alone, spread at random, with no clusters or precipitates. The higher concentrations may be far more than the crystal can dissolve.", "A charged defect comes with free carriers or with other defects that balance its charge, and their own scattering is left out, as is any heat that carriers conduct. For a shallow dopant, the free carriers can scatter more than the dopant does.", "The charge's pull on the ions is included only within the supercell. In 16 tests in r²SCAN, carrying it on to 11 Å by Coulomb's law typically raised the added resistivity by about 10% (from −4 to +21%), so it's probably a little low here, unless other charges screen that pull. The rates at the lowest frequencies typically rose by half, and at most nearly threefold, while some others fell. In 56 more tests it moved the lowest resonance by over 10% in about a tenth, and at most by a factor of two.", "Spin–orbit coupling is left out.", "In r²SCAN, the added resistivity at 1e20 per cm³ changes by 1.4% without the finest mesh of wavevectors, by relaxation times, and by 7.3% if the second neighbours' own force constants come from the strain alone.", "The pure crystal's own force constants and scattering rates were calculated once beforehand, in 280 core-hours, which the runs below leave out.", "VASP prints its BRMIX warning once in a charged cell's first, rough run, since that starts from neutral atoms' density. That one is harmless."]}, "run_times": ["r²SCAN relaxation in VASP, 3 runs (71 atoms): 583 to 676 s each on 16 vCPUs (AMD EPYC).", "r²SCAN force constants in VASP (71 atoms): 1,683 s on 16 vCPUs (Intel Xeon).", "the change in the force constants, and the supercell's stability, 4 runs: 2 s each on 4 vCPUs (AMD EPYC, Intel Xeon).", "r²SCAN relaxation in VASP, 2 runs (191 atoms): 947 to 1,510 s each on 32 vCPUs (AMD EPYC).", "r²SCAN force constants in VASP, 2 runs (191 atoms): 1,326 to 2,266 s each on 32 vCPUs (AMD EPYC).", "the T-matrix, and the Boltzmann equation in phono3py, 2 runs: 243 to 356 s each on 16 vCPUs (AMD EPYC).", "the scattering's phase shifts, for any resonances, 2 runs: 86 to 87 s each on 16 vCPUs (AMD EPYC).", "HSE06 relaxation in VASP (71 atoms): 857 s on 16 vCPUs (AMD EPYC).", "HSE06 force constants in VASP (71 atoms): 2,303 s on 16 vCPUs (AMD EPYC).", "PBEsol relaxation in VASP (71 atoms): 92 s on 16 vCPUs (AMD EPYC).", "PBEsol force constants in VASP (71 atoms): 291 s on 16 vCPUs (AMD EPYC).", "the T-matrix, and the Boltzmann equation in phono3py, with no result: 20 s on 16 vCPUs (Intel Xeon)."]}